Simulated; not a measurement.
{"molecule": "IrCl(CO)2", "what": "The cross section and rate for the ionisation of dicarbonylchloroiridium by electrons, with its polarisability, in the gas", "formula": "C2ClIrO2", "ligands": {"CO": "carbonyl"}, "about": "Each species is calculated as one molecule in vacuum, in its lowest form found. Molecules are chosen to fill series, and some have never been made.", "series": ["The ions of MCl(CO)2, in the gas", "The ions of Ir(CO)2X, in the gas", "The ions of IrCl(CO)ₙ, in the gas"], "method": {"structure": "The lowest form found of the neutral, a singlet, from starts that the learned potential OrbMol-v2 proposed. It was relaxed in ωB97X-D3(BJ), in PySCF.", "cross_section": "The binary-encounter-Bethe (BEB) model of Kim and Rudd (Phys. Rev. A 50, 3954), a formula with no fitted constant, on the binding and kinetic energies of Hartree–Fock orbitals from PySCF 2.15.1. Those are in def2-TZVP. The level with the largest share (94%) of the orbital that ωB97X-D3(BJ)'s ion lacks is moved to ωB97M-V's vertical ionisation energy, as is any that lies above that, and the others keep Hartree–Fock's energies, which are often too deep. The rates depend strongly on those levels, so they're rougher than the peak. It's the total over all the ions that a collision gives, but leaves out excitation followed by autoionisation. Orbitals of like energies are listed together. Atoms beyond Ne have that basis uncontracted, and SBKJC core potentials, after Huo and Kim (Chem. Phys. Lett. 319, 576). Ionisation from those cores is left out.", "on_G₀W₀'s_levels": "The same sum, on ωB97X-D3(BJ)'s orbitals in that basis, with their binding energies from PySCF's G₀W₀ (density-fitted, by analytic continuation), and with no level moved. Each estimates a band of the photoelectron spectrum, without spin–orbit coupling, though beyond about 20 eV a real band often breaks up into satellites. Levels that DFT puts deeper than 40 eV only keep DFT's energies, and are marked so. A level's make-up is Löwdin's, in the free atoms' orbitals.", "dipole_and_polarisability": "ωB97M-V without its VV10 term, in PySCF, with all electrons in x2c-TZVPPall and diffuse functions. The polarisability is the electronic part alone, from the dipole in small static fields."}, "checks_against_measurements": ["On 1 measured peak cross section of a transition metal's compound, BEB on Hartree–Fock's levels is off by 0.30 Å² (2.0%), but that is too few to judge. BEB on G₀W₀'s levels is off by 9.7%.", "The rates, and the cross sections away from the peak, aren't checked.", "On 23 measured first photoelectron bands of transition metals' compounds (mostly closed shells), G₀W₀ is off by a mean of 0.25 eV (2.6%) and at most 0.7 eV, which passes the limit of 5% that was set beforehand. Their deeper levels aren't checked.", "On 16 measured polarisabilities (of hydrides, halides, three metallocenes and OsO4), ωB97M-V is off by a mean of 0.31 Å³ (3.6%), which passes the limit of 6% that was set beforehand, as do its trends. It had no case like this one, so this counts as unchecked."], "vertical_ionisation_energy_eV": {"ωB97M-V": 9.5, "PBE0-D3(BJ)": 9.55, "r²SCAN-D4": 9.56, "B2GP-PLYP-D3(BJ)": 9.77, "CCSD(T)": 9.69}, "Hartree–Fock_orbitals_[binding_eV,kinetic_eV,electrons]": [[10.8, 45.3, 2, "moved to the ionisation energy"], [10.9, 43.0, 2], [11.9, 48.3, 2], [12.2, 57.3, 2], [12.6, 22.9, 2], [13.6, 35.9, 2], [14.9, 39.0, 2], [17.8, 55.5, 2], [18.4, 51.7, 4], [18.8, 49.1, 2], [19.5, 55.8, 2], [20.3, 57.2, 2], [22.8, 68.1, 2], [23.6, 58.6, 2], [29.1, 15.6, 2], [41.8, 77.4, 4], [68.1, 59.8, 6], [115.5, 45.7, 2], [311.0, 436.1, 4], [562.8, 794.4, 4]], "BEB_cross_section_Å²": {"10 eV": 0.0577, "12 eV": 0.406, "15 eV": 1.69, "20 eV": 4.1, "30 eV": 8.18, "50 eV": 11.9, "70 eV": 12.9, "100 eV": 13.0, "200 eV": 10.8, "500 eV": 6.57, "1000 eV": 4.05}, "its_peak": {"eV": 84, "Å²": 13.1}, "BEB_rate_coefficient_for_Maxwellian_electrons_m³_per_s": {"kT = 2 eV": {"value": 2.7e-16, "with_the_methods'_highest_and_lowest_ionisation_energies": [2.5e-16, 2.7e-16]}, "kT = 3 eV": {"value": 2.3e-15, "with_the_methods'_highest_and_lowest_ionisation_energies": [2.2e-15, 2.3e-15]}, "kT = 5 eV": {"value": 1.5e-14, "with_the_methods'_highest_and_lowest_ionisation_energies": [1.5e-14, 1.5e-14]}, "kT = 10 eV": {"value": 8.2e-14, "with_the_methods'_highest_and_lowest_ionisation_energies": [8.1e-14, 8.2e-14]}}, "on_G₀W₀'s_levels": {"G₀W₀_levels_[binding_eV,kinetic_eV,electrons,make-up]": [[9.5, 47.0, 2, "72% Ir 5d, 21% Ir 6s"], [10.1, 45.4, 2, "41% Cl 3p, 39% Ir 5d"], [10.5, 57.5, 2, "85% Ir 5d"], [11.0, 48.8, 2, "44% Ir 5d, 25% Cl 3p"], [11.9, 24.0, 2, "91% Cl 3p"], [12.4, 35.1, 2, "56% Cl 3p, 37% Ir 5d"], [13.6, 38.6, 2, "54% Cl 3p, 28% Ir 5d"], [16.4, 54.9, 4, "65% O 2p, 28% C 2p"], [16.9, 50.8, 4, "53% O 2p, 32% C 2p"], [17.6, 60.2, 4, "48% O 2p"], [19.8, 64.9, 2, "31% O 2p, 28% C 2s"], [20.4, 54.8, 2, "33% C 2s"], [24.7, 15.9, 2, "89% Cl 3s"], [35.5, 78.6, 4, "56% O 2s"], [60.1, 60.8, 2, "100% Ir 5p", "DFT's"], [61.5, 60.2, 4, "98% Ir 5p", "DFT's"], [104.2, 46.7, 2, "96% Ir 5s", "DFT's"], [284.2, 435.4, 4, "99% C 1s", "DFT's"], [525.9, 793.7, 4, "100% O 1s", "DFT's"]], "BEB_cross_section_Å²": {"10 eV": 0.0633, "12 eV": 0.716, "15 eV": 2.42, "20 eV": 5.42, "30 eV": 10.1, "50 eV": 14.1, "70 eV": 15.1, "100 eV": 15.0, "200 eV": 12.3, "500 eV": 7.41, "1000 eV": 4.55}, "its_peak": {"eV": 80, "Å²": 15.2}, "BEB_rate_coefficient_for_Maxwellian_electrons_m³_per_s": {"kT = 2 eV": 4e-16, "kT = 3 eV": 3.2e-15, "kT = 5 eV": 2e-14, "kT = 10 eV": 1e-13}, "agreement": "Its first level, at 9.45 eV, is 2% below ωB97M-V's vertical ionisation energy without its spin–orbit shift. Its peak is 16% above that on Hartree–Fock's levels, and its rate at kT = 3 eV is 40% above theirs."}, "in_ωB97M-V": {"dipole_moment_D": 1.42, "mean_polarisability_Å³": 12.0}, "atoms_in_ωB97X-D3(BJ)_Å": "Ir 0.000 0.000 0.000; Cl 0.479 1.311 -1.741; C 0.830 -0.643 1.492; O 1.400 -1.013 2.407; C -1.416 -0.961 0.633; O -2.334 -1.542 0.979", "run_times": ["ωB97X-D3(BJ) relaxations of a neutral species, with its vibrations, and its single points in four functionals and with spin–orbit coupling, and its ions at that structure, its Hartree–Fock orbitals and its dipole in small fields, in PySCF (6 atoms): 390 s on 8 vCPUs (AMD EPYC).", "ωB97X-D3(BJ) single points of a neutral and its cation, with the neutral's Hartree–Fock orbitals and G0W0 levels, in PySCF (6 atoms): 44 s on 4 vCPUs (AMD EPYC)."]}